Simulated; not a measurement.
{"formula": "HfH2", "space_group": "I4/mmm", "property": "dilute substitutional solute", "of": {"solute": "As"}, "method": {"name": "r²SCAN supercell, relaxed in a fixed cell and corrected for its strain", "program": "dft", "known_error": "In pure non-magnetic metals, plain r²SCAN missed 22 measured heats of solution by 0.13 eV on average and up to 0.5, 32 changes of volume by 0.6 Å³ and up to 3.8, with transition metals' the worst, and 18 bindings with a vacancy by 0.07 eV and up to 0.2, and all three heats at saturation were 0.3 to 0.7 eV too high; no compound was checked."}, "notes": ["One atom of As took the place of one of H or Hf in a supercell of 81 atoms that repeats every 9.8 Å, and the atoms were relaxed in the fixed cell. Each of two unlike sites was calculated.", "The values leave out spin–orbit coupling."], "values": {"replaces": "H", "heat_of_solution_from_its_element_eV": 3.03, "chemical_potential_of_the_replaced_atom_for_that_heat_from_its_element_eV": -0.61, "heat_of_solution_at_saturation_eV": 5.01, "change_of_volume_Å3_per_solute_atom": 19.7}, "structure": {"cell": {"a": 3.465, "c": 4.308}, "sites": [["Hf", "2a", 0, 0, 0], ["H", "4d", 0, 0.5, 0.25]], "relaxed_in": "r²SCAN", "starting_structure": "a measured one from the Crystallography Open Database"}, "ground_state": {"method": "r²SCAN", "program": "dft", "energy_above_hull_meV_per_atom": 0, "magnetic_order": "none"}, "notes_on_the_results": {"notes": ["Its heat of solution on H is 3.03 eV, counted from black As (space group Cmce, not its usual form). By these energies the host can't form from its gas at 1000 K and 1 bar, so that is in the growth that needs the least of it, with a chemical potential, counted from the element at 0 K, of −0.61 eV for H, in equilibrium with solid Hf₂H₃ (structure by analogy). The heat would be 3.13 eV on Hf. At saturation the heat on H is 5.01 eV, with chemical potentials, counted from the elements at 0 K, of −1.98 eV for As and −0.61 eV for H, in equilibrium with solid Hf₃As₂ from the Materials Project and solid Hf₂H₃ (structure by analogy). That heat depends on how stable solid Hf₂H₃ really is, for which only a predicted structure was used. The higher the heat at saturation, the less dissolves.", "With the As on H, relaxing moves the nearest atoms: 4 Hf by between 0.10 Å inwards and 0.57 Å outwards; 2 H by between 0.09 Å inwards and 1.72 Å outwards. That counts only the distance from the site, and the whole move is up to 2.38 Å. The As ends 1.08 Å off the site, and as nearest neighbours has 6 Hf at 2.36 to 2.64 Å and 8 H at 2.78 Å. By the cell's stress and the host's bulk modulus, each atom of As would swell the crystal by 19.7 Å³, or 228% of a mean atom's volume. For the fixed cell's strain, 0.17 eV has been taken off its energy there. For a large misfit, larger cells changed the heats by up to 0.2 eV in our three tests, and may change them by more. This state has no moments, and no run started with one on the solute.", "On Hf the As would change the volume by +10.6 Å³, ends 1.06 Å off the site, and has 12 H at 2.38 to 2.81 Å and 4 Hf at 2.66 Å.", "No site between the atoms was calculated. Each cell was relaxed again after the As had been pushed 0.3 Å off its place, so that no symmetry could hold it. That lowered the cell's energy by 2.68 eV for the lone As on H and 1.31 eV for the lone As on Hf, and the results above are for those forms. A lower form may still have been missed. Zero-point motion and the entropy of vibrations are left out."]}, "run_times": {"this_property": ["Choice of a supercell: 3 s on 16 vCPUs (AMD EPYC).", "r²SCAN single point, 3 runs (3 atoms, 5,184 k-points): 10 to 12 s each on 4 vCPUs (Intel Xeon), summing to 33 s.", "r²SCAN single point, 4 runs (81 atoms, 192 k-points): 1.7 to 12 min each on 16 vCPUs, summing to 20 min.", "r²SCAN relaxation in a fixed cell, 8 runs (81 atoms, 3×3×3 k-mesh): from 32 s (4 steps) to 11 min (16 steps) on 16 vCPUs (Intel Xeon), summing to 21 min.", "Together these used 11 vCPU-hours.", "Its runs, timed or not, include those on the perfect crystal, but not any shared ones behind its elements' energies and its competing phases."]}}